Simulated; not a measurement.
{"formula": "ZnGaAlSe4", "space_group": "I-4", "property": "effective masses", "method": {"name": "r²SCAN without spin–orbit coupling or phonons, as the bare bands' conductivity masses, averaged over each edge's carriers at 300 K", "program": "The DFT code and BoltzTraP2 26.3.1", "known_error": "In our tests against HSE06 with spin–orbit coupling, r²SCAN's mean masses were 8% off for the electrons of 12 semiconductors and 13% off for the holes of nine, which were mostly too light."}, "notes": ["A carrier's mass is the harmonic mean over directions.", "The distance to the next band is the least at one k-point, among the states within 0.1 eV of the edge.", "The remaining notes are on the crystal's structure and ground state.", "The gap in r²SCAN is typically 20 to 30% too narrow, by our tests."], "values": {"electron_mass_mₑ": 0.21, "electron_masses_by_direction_mₑ": {"in the ab plane": 0.2, "along c": 0.24}, "electron_density_of_states_mass_mₑ": 0.2, "effective_density_of_conduction_states_at_300_K_per_cm3": 2.3e+18, "conduction_bottom_at": "Γ", "distance_to_the_next_conduction_band_eV": 0.58, "hole_mass_mₑ": 0.91, "hole_masses_by_direction_mₑ": {"in the ab plane": 0.92, "along c": 0.91}, "hole_density_of_states_mass_mₑ": 2.7, "effective_density_of_valence_states_at_300_K_per_cm3": 1.1e+20, "valence_top_at": "Γ", "distance_to_the_next_valence_band_eV": 0.0}, "structure": {"cell": {"a": 5.566, "c": 10.94}, "sites": [["Zn", "2a", 0, 0, 0], ["Ga", "2c", 0, 0.5, 0.25], ["Al", "2b", 0, 0, 0.5], ["Se", "8g", 0.2362, 0.2539, 0.6309]], "relaxed_in": "r²SCAN", "starting_structure": "a calculated one from the Open Quantum Materials Database"}, "ground_state": {"method": "r²SCAN", "program": "dft", "energy_above_hull_meV_per_atom": 1, "magnetic_order": "none"}, "run_times": {"this_property": ["r²SCAN single point with band energies, 2 runs (7 atoms, 4×4×4 k-mesh): 17 s (bands at 67 k-points) and 22 s (bands at 113 k-points) on 4 vCPUs (AMD EPYC).", "r²SCAN single point with band energies, 4 runs (7 atoms, 4×4×4 k-mesh): from 10 s (bands at 260 k-points) to 15 s (bands at 289 k-points) on 16 vCPUs (AMD EPYC), summing to 50 s.", "BoltzTraP2, band interpolation and Boltzmann transport (7 atoms, 4 bands, 697 irreducible k-points): 28 s on 4 vCPUs (Intel Xeon).", "Together these used 18 vCPU-minutes."]}}